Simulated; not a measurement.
{"formula": "KCu3Te2", "space_group": "C2/m", "property": "point defect", "of": {"defect": "Cu vacancy", "site": ["Cu", "4i", 0.0863, 0, 0.4147]}, "method": {"name": "HSE06 supercell at one k-point, with the atoms held where r²SCAN left them after a search in PBEsol, and corrected for its size", "program": "VASP 6.6.1, with our DFT code for the band gap and the permittivities, and pydefect 0.10.1 for the correction", "known_error": "This sort of defect wasn't checked systematically, but donors' levels deeper than 0.1 eV were 0.3 eV from measured ones on average, and anion vacancies' 0.5 eV."}, "notes": ["A shallow level's depth isn't the hybrid's own, since the model takes its mass and permittivity from the study in r²SCAN.", "The remaining notes are on the crystal's structure and ground state.", "r²SCAN puts Cu's and Ag's filled d levels too high, so such a compound's gap is typically 0.6 to 1.1 eV too narrow, and can close."], "caution": "Some of these results are doubtful; see the notes after them.", "values": {"host_band_gap_eV": 1.36, "stable_charges": [0, -1], "transition_levels": [{"charges": "0/-1", "above_valence_band_eV": 0.03, "below_conduction_band_eV": 1.33, "kind": "shallow acceptor"}]}, "structure": {"cell": {"a": 16.455, "b": 4.233, "c": 8.694, "beta": 111.02}, "sites": [["K", "4i", 0.1312, 0, 0.0438], ["Cu", "4i", 0.0863, 0, 0.4147], ["Cu", "4i", 0.3004, 0, 0.5227], ["Cu", "4i", 0.4173, 0, 0.4094], ["Te", "4i", 0.2034, 0, 0.6993], ["Te", "4i", 0.4782, 0, 0.7513]], "relaxed_in": "r²SCAN", "starting_structure": "a measured one from the Crystallography Open Database"}, "ground_state": {"method": "r²SCAN", "program": "our DFT code", "energy_above_hull_meV_per_atom": 20, "magnetic_order": "none"}, "notes_on_the_results": {"notes": ["Charges from +1 to −1 were calculated, in a supercell of 48 atoms whose images lie 9.8 Å apart. There, at one mean-value k-point, away from Γ, VASP relaxed 14 defect structures with PBEsol, and then, with r²SCAN, the best at each charge that the defect held. A relaxation stops, often at its first step in the second functional, once it is predicted to gain under 4 meV more in the first or 8 meV in the second, and that gain is counted. One that runs out of steps may have up to 50 meV left. The size correction (after Kumagai and Oba) uses a static permittivity taken as 10 to 20 by axis. In our DFT code's perturbation theory with r²SCAN a polar vibration is too near zero in frequency to fix the permittivity, and that vibration is taken as real and very soft. Of three sites it is on the one that is lowest at a charge of −1, by 0.00 and 0.03 eV in PBEsol. Its other charges were started only there, and on another site its levels may differ.", "VASP then ran HSE06 on two of the defect's structures and on the perfect cell, with the atoms held. Those are the states that were stable in r²SCAN or might become so, and the hybrid hasn't tested any other charge. The valence-band top is the perfect cell's highest level, moved by r²SCAN's step from its k-point to the true top, and the gap of 1.4 eV is HSE06's by our DFT code. These values leave out spin–orbit coupling, which narrows the ground state's gap by 0.06 eV.", "As the Fermi level rises through the gap, the defect's charge goes from 0 to −1. (0/−1) is shallow: no deeper state of its hole was found, and a hydrogen-like model with a calculated band mass of 0.4 free-electron masses binds it by roughly 0.031 eV. No positive state was found to be stable in the gap.", "Counting from the valence-band top, the study from r²SCAN's energies, in the same gap, has (0/−1) shallow, about 0.031 eV from the valence-band top by a hydrogen-like model.", "At a charge of −1, its 3 nearest Te (at first 2.53 to 2.57 Å away) move about 0.05 Å inwards, and its 4 nearest Cu (at first 2.62 to 2.74 Å away) move by up to 0.6 Å inwards.", "In HSE06 some of the charge is in a band at a charge of 0, so that state is left out.", "These further numbers aren't settled. A state at a charge of 0 isn't counted, since some of the charge is in a band. If it is counted, then by HSE06's own states, at 0 and −1, (0/−1) lies 0.81 eV inside the valence band. The energy of so spread a hole depends on the cell. At its one k-point, the perfect crystal's highest filled level lies 0.32 eV below the valence-band top, and the hole gains up to 0.12 eV by exchange with itself."]}, "run_times": {"this_property": ["Our DFT code, r²SCAN single point (12 atoms, 36 k-points): 8 s on 4 vCPUs (Intel Xeon 6975P-C).", "Our DFT code, HSE06 single point with band energies (12 atoms, 60 k-points, bands at 3 k-points): 1.7 min on 16 vCPUs (AMD EPYC 9R45).", "Our DFT code, HSE06 single point (12 atoms, 60 k-points): 71 s on 16 vCPUs (AMD EPYC 9R45).", "Our DFT code, r²SCAN single point with band energies (12 atoms, 80 k-points, bands at 4 k-points): 5 s on 16 vCPUs (Intel Xeon).", "Our DFT code, r²SCAN DFPT Γ-point phonons, permittivity and Born charges with their ground state (12 atoms, 96 k-points, further k-points of its own for the field's response): 2.1 min on 16 vCPUs (Intel Xeon).", "pydefect, finite-size charge corrections, 14 runs: 2 to 3 s each on 4 vCPUs (AMD EPYC), summing to 36 s.", "Its runs, timed or not, include those on the perfect crystal, and the semilocal search for the defect's structures."]}}